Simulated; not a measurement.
{"formula": "BaTi2O5", "space_group": "C2", "property": "Seebeck coefficient against doping and temperature", "of": {"carriers": "electrons"}, "method": {"name": "Boltzmann equation at a constant relaxation time, on HSE06's bands with spin–orbit coupling, as our own script fitted them to its levels and r²SCAN's", "program": "The DFT code and BoltzTraP2 26.3.1", "known_error": "In our only tests with gaps over 1 eV in r²SCAN, on three oxides and TiCoSb, whose gaps reach 2.2 eV, it fell short of all 14 measured coefficients, typically by a third. Our checks add no k-points between the lines that a note describes, so a value can occasionally be off by several times what they show, above all where many bands cross near an edge, as in a supercell."}, "notes": ["Each mass is that of one parabolic band with as many electrons and the same conductivity or Seebeck coefficient.", "While one sign of carrier conducts, the coefficient depends on how the relaxation time changes with energy, and not on its length. The second set of values has scattering in proportion to the density of states, which in doped crystals missed measurements by more, nearly always falling short, and sometimes had the wrong sign.", "The highest power factor is sought among the dopings of 10¹⁷ to 10²¹ per cm³ that give the coefficient the carriers' own sign, and leave the Fermi level within 0.5 eV of the gap.", "Doping only moves the Fermi level in the static crystal's bands, which is crude at 10²¹ per cm³. Phonon drag and polarons are left out, and whether the crystal can be so doped or so heated isn't calculated.", "The remaining notes are on the crystal's structure and ground state.", "The gap in r²SCAN is typically 20 to 30% too narrow, by our tests."], "caution": "Some of these results are doubtful; see the notes after them.", "structure": {"cell": {"a": 16.902, "b": 3.926, "c": 9.475, "beta": 102.98}, "sites": [["Ba", "2a", 0, 0, 0], ["Ba", "4c", 0.1317, 0.9979, 0.4836], ["Ti", "4c", 0.0387, 0.4714, 0.7095], ["Ti", "4c", 0.1665, 0.5054, 0.1955], ["Ti", "4c", 0.2064, 0.5098, 0.8729], ["O", "2b", 0, 0.51, 0.5], ["O", "4c", 0.035, 0.0162, 0.7093], ["O", "4c", 0.0577, 0.5111, 0.2111], ["O", "4c", 0.1084, 0.5051, 0.9263], ["O", "4c", 0.1525, 0.5059, 0.6858], ["O", "4c", 0.1753, 0.0065, 0.1627], ["O", "4c", 0.2109, 0.5032, 0.3776], ["O", "4c", 0.2352, 0.0073, 0.8991]], "relaxed_in": "r²SCAN", "starting_structure": "a measured one from the Crystallography Open Database"}, "values": {"net_doping_per_cm3": [1e+18, 1e+19, 1e+20, 1e+21], "seebeck_coefficient_microvolt_per_K": {"300 K": [-517, -320, -142, -37], "600 K": [-608, -410, -219, -72], "900 K": [-661, -463, -268, -101]}, "seebeck_coefficient_with_scattering_by_density_of_states_microvolt_per_K": {"300 K": [-464, -269, -97, -3], "600 K": [-554, -357, -170, -31], "900 K": [-606, -409, -216, -55]}, "seebeck_coefficient_by_axis_microvolt_per_K": {"best conducting": {"300 K": [-521, -325, -148, -44], "600 K": [-618, -420, -230, -81], "900 K": [-673, -475, -281, -111]}, "second": {"300 K": [-517, -321, -142, -25], "600 K": [-604, -406, -214, -55], "900 K": [-650, -452, -257, -82]}, "third": {"300 K": [-495, -298, -109, -15], "600 K": [-557, -358, -161, -19], "900 K": [-599, -401, -205, -64]}}, "conductivity_over_relaxation_time_1e18_per_ohm_m_s": {"300 K": [0.026, 0.26, 2.4, 18], "600 K": [0.023, 0.23, 2.2, 17], "900 K": [0.02, 0.2, 2.0, 16]}, "conductivity_over_relaxation_time_by_axis_1e18_per_ohm_m_s": {"best conducting": {"300 K": [0.043, 0.42, 4.1, 36], "600 K": [0.04, 0.4, 3.9, 35], "900 K": [0.038, 0.38, 3.7, 33]}, "second": {"300 K": [0.025, 0.25, 2.4, 16], "600 K": [0.022, 0.22, 2.1, 15], "900 K": [0.019, 0.19, 1.8, 13]}, "third": {"300 K": [0.0096, 0.094, 0.8, 1.6], "600 K": [0.0063, 0.062, 0.54, 1.6], "900 K": [0.0043, 0.043, 0.38, 1.6]}}, "fermi_level_above_the_conduction_band_bottom_eV": {"300 K": [-0.09, -0.03, 0.05, 0.26], "600 K": [-0.24, -0.12, 0.01, 0.25], "900 K": [-0.41, -0.23, -0.04, 0.23]}, "conductivity_mass_in_electron_masses": {"300 K": [1.1, 1.1, 1.2, 1.6], "600 K": [1.2, 1.2, 1.3, 1.6], "900 K": [1.4, 1.4, 1.4, 1.8]}, "seebeck_mass_in_electron_masses": {"300 K": [1.2, 1.2, 1.2, 1.2], "600 K": [1.2, 1.2, 1.2, 1.2], "900 K": [1.2, 1.2, 1.2, 1.2]}, "highest_power_factor_over_relaxation_time_1e10_W_per_m_K2_s": {"300 K": 4.9, "600 K": 12, "900 K": 19}, "doping_at_that_power_factor_per_cm3": {"300 K": 1e+20, "600 K": 3e+20, "900 K": 4e+20}, "seebeck_coefficient_at_that_power_factor_microvolt_per_K": {"300 K": -140, "600 K": -151, "900 K": -159}, "gap_of_these_bands_eV": 3.68}, "ground_state": {"method": "r²SCAN", "program": "dft", "energy_above_hull_meV_per_atom": 5, "magnetic_order": "none"}, "notes_on_the_results": {"notes": ["The bands are r²SCAN's, corrected by a fit to HSE06's own levels at 36 k-points. Near the edges the fit misses a point that is left out of it by about 2 meV, on average.", "The bands have a gap of 3.68 eV.", "Within 0.3 eV of their bottom, the conduction bands have minima at the zone-boundary point k = (1, 0, −0.5) (one valley) and at the zone-boundary point k = (1, 0, 0) (one valley, 0.25 eV higher). Here k is in the reciprocal axes of the conventional cell. Valleys with a barrier of under 15 meV between them count as one. Where two bands cross, the interpolation can make the crossing look like a valley.", "The sums count the calculated bands' states within 1.2 eV of the band edges, with BoltzTraP2's limit on the Fermi function's argument (fd._FD_XMAX) set to 60. For the second set, our script finds the mean squared velocity at each energy in bins of 0.005 meV, on up to eight randomly shifted k-meshes.", "BoltzTraP2 interpolated the bands from 382 k-points that symmetry leaves distinct, and misses further points near the edges by about 1 meV. The crystal's lattice planes lie up to 9.2 Å apart, so each k-point near a band edge was put on a line of 12 across the zone, at right angles to those planes. As a check, the sums were repeated with lines of half as many, and with a Fourier series that is smoother from one line to the next, each time with other random shifts. That changes the given tables of Seebeck coefficients and conductivities by 1% or less, with a coefficient's size taken as at least 86 μV/K and at most 500.", "The values without an axis are for grains of all orientations side by side. In so low a symmetry the axes are the conductivity's principal ones, which are found anew at each doping and temperature. It can conduct under 5% as well along the third as it does at best, so the coefficient there is of little use."]}, "run_times": {"this_property": ["r²SCAN+SOC single point with band energies, 9 runs (24 atoms, 36 k-points): from 32 s (bands at 6 k-points) to 2.2 min (bands at 62 k-points) on 16 vCPUs, summing to 11 min.", "Gaussian-process model of a hybrid's correction to the bands, 3 runs: 1 to 3 s each on 4 vCPUs (AMD EPYC), summing to 6 s.", "HSE06+SOC single point with band energies, 4 runs (24 atoms, 15 k-points, light settings): from 2.2 min (bands at 6 k-points) to 4.8 min (bands at 9 k-points) on 32 vCPUs (AMD EPYC), summing to 13 min.", "BoltzTraP2, band interpolation and Boltzmann transport, 3 runs (24 atoms, 34 bands): from 40 s (196 irreducible k-points) to 48 s (382 irreducible k-points) on 4 vCPUs (AMD EPYC), summing to 2.2 min.", "BoltzTraP2, band interpolation and search for valleys (24 atoms, 34 bands, 137 irreducible k-points): 3 s on 4 vCPUs (AMD EPYC).", "Together these used 10 vCPU-hours."]}}